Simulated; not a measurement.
{"formula": "Mg4Ni5Sb4", "space_group": "R3m", "property": "Mössbauer parameters", "of": {"nucleus": "121Sb"}, "method": {"name": "r²SCAN", "program": "dft", "known_error": "In our tests its isomer shifts missed 16 measured ones by 0.5 mm/s on average, and its quadrupole couplings missed 83 measured ones of various elements, three of them Sb's, by 10% in the median."}, "notes": ["The parameters are for atoms at rest. Velocities are for the γ ray of 37.13 keV. The coupling is eQVzz, for the ground level's tabulated quadrupole moment Q of −543 mb (Stone, IAEA, INDC(NDS)-0833, 2021). A site's number counts its element's sites in the structure's order.", "The isomer shift is against InSb, from the density at the nucleus by a straight line that is fitted to the measured shifts of 16 sites. In our tests that line put InSb itself at +0.47 mm/s, and not at zero. How well it ranks similar crystals hasn't been tested.", "Spin–orbit coupling is left out, which can move the gradients at and beside Sb. In our tests it moved some heavy elements' by next to nothing, and Bi's in Bi₂Se₃ by over half."], "caution": "Some of these results are doubtful; see the notes after them.", "structure": {"cell": {"a": 4.289, "c": 41.778}, "sites": [["Mg", "3a", 0, 0, 0], ["Mg", "3a", 0, 0, 0.2446], ["Mg", "3a", 0, 0, 0.497], ["Mg", "3a", 0, 0, 0.7477], ["Ni", "3a", 0, 0, 0.0605], ["Ni", "3a", 0, 0, 0.3087], ["Ni", "3a", 0, 0, 0.5614], ["Ni", "3a", 0, 0, 0.8101], ["Ni", "3a", 0, 0, 0.935], ["Sb", "3a", 0, 0, 0.1227], ["Sb", "3a", 0, 0, 0.373], ["Sb", "3a", 0, 0, 0.6233], ["Sb", "3a", 0, 0, 0.8714]], "relaxed_in": "r²SCAN", "starting_structure": "a calculated one from the Open Quantum Materials Database"}, "values": {"sites": {"Sb1": {"isomer_shift_mm_per_s": 1.96, "quadrupole_coupling_mm_per_s": 0.76, "Vzz_1e21_V_per_m2": -1.74, "asymmetry": 0, "Vzz_axis": "along c (towards a neighbouring Ni)"}, "Sb2": {"isomer_shift_mm_per_s": 1.87, "quadrupole_coupling_mm_per_s": -2.71, "Vzz_1e21_V_per_m2": 6.18, "asymmetry": 0, "Vzz_axis": "along c (towards a neighbouring Ni)"}, "Sb3": {"isomer_shift_mm_per_s": 2.71, "quadrupole_coupling_mm_per_s": 0.25, "Vzz_1e21_V_per_m2": -0.56, "asymmetry": 0, "Vzz_axis": "along c (towards a neighbouring Ni)"}, "Sb4": {"isomer_shift_mm_per_s": 1.97, "quadrupole_coupling_mm_per_s": 1.17, "Vzz_1e21_V_per_m2": -2.67, "asymmetry": 0, "Vzz_axis": "along c (towards a neighbouring Ni)"}}, "mean_isomer_shift_mm_per_s": 2.13}, "ground_state": {"method": "r²SCAN", "program": "dft", "energy_above_hull_meV_per_atom": 30, "magnetic_order": "none"}, "notes_on_the_results": {"notes": ["At Sb3, a coarser mesh of k-points changes the quadrupole coupling by 0.02 mm/s.", "By Löwdin's projections, Sb1's valence shell holds 1.72 s and 4.24 p electrons, of which the p orbital along the axis of Vzz holds 1.42 electrons, and the two across it 1.41 each on average; Sb2's valence shell holds 1.73 s and 4.26 p electrons, of which the p orbital along the axis of Vzz holds 1.38 electrons, and the two across it 1.44 each on average; Sb4's valence shell holds 1.71 s and 4.21 p electrons, of which the p orbital along the axis of Vzz holds 1.40 electrons, and the two across it 1.41 each on average. These counts move charge from anions to cations, so they compare only between sites with like neighbours, and to about 0.03 electron. In our tests an imbalance of under 0.2 electron followed the gradient poorly. In a few test crystals an s electron was worth about −19 mm/s of shift, and a p electron +1."]}, "run_times": {"this_property": ["r²SCAN single point with electric field gradients (13 atoms, 1,024 k-points): 28 s on 16 vCPUs (AMD EPYC).", "r²SCAN single point with electric field gradients (13 atoms, 432 k-points): 43 s on 4 vCPUs (AMD EPYC).", "r²SCAN single point (13 atoms, 432 k-points): 54 s on 4 vCPUs (AMD EPYC).", "Together these used 14 vCPU-minutes."]}}